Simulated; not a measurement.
{"formula": "Rb2CaNiF6", "space_group": "Fm-3m", "property": "magnetic ground state among collinear orders", "method": {"name": "r²SCAN+U (U = 2.4 eV on Ni)", "program": "dft", "known_error": "On oxides and halides with a U in our tests, it told rightly whether a magnet has a net moment or is an antiferromagnet in 158 of 184, missed measured ordered moments by 0.3 μB on average, and gave an order to 10 of 11 that really have none. Its competing phases and elements may have used any of our builds. Put on one zero, their energies agreed within 0.13 meV per atom in nine of ten, but about one magnetic run in fifty ended in another state."}, "notes": ["The moments are spins alone, and a site's is that within a sphere whose radius is about 0.4 of its atom's shortest bond.", "In our tests on five chlorides and bromides, the gap in r²SCAN with a U was up to 1.5 eV too narrow. We have tested no fluoride, whose gap may be several eV too narrow."], "caution": "Some of these results are doubtful; see the notes after them.", "values": {"magnetic_order": "antiferromagnetic", "kind_of_order_is_decided_in_this_method": false, "net_moment_μB_per_formula_unit": 0.0, "site_moments_μB": {"Ni": [1.76, -1.76]}, "list_of_orders": [{"order": "the ground state's order (spins opposed in half of the Ni–Ni pairs at 6.01 Å)", "energy_meV_per_magnetic_atom": -0.3}, {"order": "parallel spins", "energy_meV_per_magnetic_atom": 0}, {"order": "spins opposed in 2/3 of the Ni–Ni pairs at 6.01 Å", "energy_meV_per_magnetic_atom": 0.0}, {"order": "no moments", "energy_meV_per_magnetic_atom": 3149}]}, "structure": {"cell": {"a": 8.501}, "sites": [["Rb", "8c", 0.25, 0.25, 0.25], ["Ca", "4a", 0, 0, 0], ["Ni", "4b", 0.5, 0.5, 0.5], ["F", "24e", 0.2624, 0, 0]], "relaxed_in": "r²SCAN+U (U = 2.4 eV on Ni)", "starting_structure": "a calculated one from the Alexandria database"}, "ground_state": {"method": "r²SCAN+U", "program": "dft", "energy_above_hull_meV_per_atom": 0}, "notes_on_the_results": {"notes": ["By their coarse meshes of k-points, the list's energies can be several meV off.", "The lowest orders that were compared lie within 1 meV per magnetic atom of each other, so in this method the crystal would order only below about 10 K, if at all, unless other pairs of spins couple more strongly.", "The magnetic order is undecided, since the lowest states are too close to rank with confidence. One of them has a net moment of 2.0 μB per formula unit, and the values are for another. Spins are opposed in half of the Ni–Ni pairs at 6.01 Å and in all at 8.50 Å. The spins form alternating (111) layers, 4.9 Å apart. With its spins parallel, the net moment is 2.00 μB per formula unit, which counts the spin outside the spheres too.", "This is the lowest state found from four collinear starts. The list's distances and energies, per Ni, are from rougher runs with fewer k-points, on the structure relaxed from parallel spins. With the full k-points, and relaxed only where that promised a gain, this state lies 0.3 meV per Ni below parallel spins. Relaxing this order promised next to no gain, so its structure is the one to which the parallel start relaxed. The gap depends on the order: in r²SCAN+U and on the same k-points, another state, with a net moment of 2.0 μB per formula unit, has a gap that is 0.10 eV narrower. In the list, the state at +3149 is a metal."]}}